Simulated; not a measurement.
{"formula": "Rb2LaInBr6", "space_group": "P2_1/c", "property": "electric field gradients and quadrupole couplings", "method": {"name": "r²SCAN+rVV10", "program": "dft", "known_error": "In our tests on 74 crystals, 83 quadrupole couplings of various elements lay typically 10% from the measured ones, and within 25% four times in five, though small ones can be far off."}, "notes": ["The gradients are for atoms at rest. Vzz is the tensor's principal value of largest size. A coupling is the size of eQVzz/h, for the isotope's tabulated quadrupole moment Q (Stone, IAEA, INDC(NDS)-0833, 2021). A site's number counts its element's sites in the structure's order.", "Spin–orbit coupling is left out, which can move the gradients at and beside In. In our tests it moved some heavy elements' by next to nothing, and Bi's in Bi₂Se₃ by over half.", "The remaining notes are on the crystal's structure and ground state.", "The gap of a halide in r²SCAN+rVV10 is typically 25 to 35% too narrow, by our tests."], "caution": "Some of these results are doubtful; see the notes after them.", "values": {"sites": {"Rb": {"Vzz_1e21_V_per_m2": -1.77, "asymmetry": 0.66, "isotope": "87Rb", "quadrupole_coupling_size_MHz": 5.71, "highest_NQR_line_MHz": 3.05}, "La": {"Vzz_1e21_V_per_m2": 1.41, "asymmetry": 0.98, "isotope": "139La", "quadrupole_coupling_size_MHz": 7.0, "highest_NQR_line_MHz": 1.34}, "In": {"Vzz_1e21_V_per_m2": 1.72, "asymmetry": 0.68, "isotope": "115In", "quadrupole_coupling_size_MHz": 32.1, "highest_NQR_line_MHz": 5.14}, "Br1": {"Vzz_1e21_V_per_m2": 6.2, "asymmetry": 0.65, "Vzz_axis": "at 24° to its shortest bond (to La)", "isotope": "79Br", "quadrupole_coupling_size_MHz": 46.3, "highest_NQR_line_MHz": 24.7}, "Br2": {"Vzz_1e21_V_per_m2": 7.68, "asymmetry": 0.28, "Vzz_axis": "towards a neighbouring La", "isotope": "79Br", "quadrupole_coupling_size_MHz": 57.3, "highest_NQR_line_MHz": 29.0}, "Br3": {"Vzz_1e21_V_per_m2": 6.8, "asymmetry": 0.2, "Vzz_axis": "at 22° to its shortest bond (to La)", "isotope": "79Br", "quadrupole_coupling_size_MHz": 50.8, "highest_NQR_line_MHz": 25.6}}}, "structure": {"cell": {"a": 7.722, "b": 8.71, "c": 13.273, "beta": 121.57}, "sites": [["Rb", "4e", 0.2985, 0.0952, 0.7531], ["La", "2a", 0, 0, 0], ["In", "2d", 0.5, 0, 0.5], ["Br", "4e", 0.1054, 0.0502, 0.2438], ["Br", "4e", 0.2266, 0.7084, 0.0676], ["Br", "4e", 0.3675, 0.1708, 0.053]], "relaxed_in": "r²SCAN+rVV10", "starting_structure": "a calculated one from the Alexandria database"}, "ground_state": {"method": "r²SCAN+rVV10", "program": "dft", "energy_above_hull_meV_per_atom": 63, "magnetic_order": "none"}, "notes_on_the_results": {"notes": ["By Löwdin's projections, Br1's p orbital along the axis of Vzz holds 1.75 electrons, and the two across it 1.88 each on average; Br2's p orbital along the axis of Vzz holds 1.75 electrons, and the two across it 1.88 each on average; Br3's p orbital along the axis of Vzz holds 1.75 electrons, and the two across it 1.88 each on average. These counts move charge from anions to cations, so they compare only between sites with like neighbours, and to about 0.03 electron. In our tests an imbalance of under 0.2 electron followed the gradient poorly.", "Where the asymmetry is near 1, Vzz's sign and axis say little."]}, "run_times": {"this_property": ["r²SCAN+rVV10 single point with electric field gradients (20 atoms, 60 k-points): 23 s on 16 vCPUs (Intel Xeon).", "r²SCAN+rVV10 single point (20 atoms, 60 k-points): 15 s on 16 vCPUs (AMD EPYC).", "Together these used 10 vCPU-minutes."]}}